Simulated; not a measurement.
{"formula": "C5H9NO4", "space_group": "Ibam", "property": "effective masses", "method": {"name": "r²SCAN+rVV10 without spin–orbit coupling or phonons, as the bare bands' conductivity masses, averaged over each edge's carriers at 300 K", "program": "The DFT code and BoltzTraP2 26.3.1"}, "notes": ["A carrier's mass is the harmonic mean over directions.", "The distance to the next band is the least at one k-point, among the states within 0.1 eV of the edge.", "Coordinates of k are in the reciprocal axes of the conventional cell.", "The remaining notes are on the crystal's structure and ground state.", "In a crystal of molecules, the gap in r²SCAN+rVV10 was typically 35 to 45% narrower than by G₀W₀ in our tests."], "values": {"electron_mass_mₑ": 7.9, "electron_masses_by_direction_mₑ": {"along a": 4.4, "along b": 13, "along c": 13}, "electron_density_of_states_mass_mₑ": 9.9, "effective_density_of_conduction_states_at_300_K_per_cm3": 7.8e+20, "conduction_bottom_at": "near k = (0, 0, 0.28)", "distance_to_the_next_conduction_band_eV": 0.0, "hole_mass_mₑ": 11, "hole_masses_by_direction_mₑ": {"along c": 8.8, "along b": 9.7, "along a": 21}, "hole_density_of_states_mass_mₑ": 16, "effective_density_of_valence_states_at_300_K_per_cm3": 1.5e+21, "valence_top_at": "zone-boundary point k = (0, 1, 0)", "distance_to_the_next_valence_band_eV": 0.0}, "structure": {"cell": {"a": 10.66, "b": 18.572, "c": 6.723}, "sites": [["C", "8j", 0.1783, 0.1889, 0], ["C", "8j", 0.1898, 0.3222, 0], ["C", "8j", 0.2409, 0.6223, 0], ["C", "8j", 0.2425, 0.8915, 0], ["C", "8j", 0.2476, 0.2584, 0], ["H", "8j", 0.0881, 0.3262, 0], ["H", "8j", 0.1505, 0.7561, 0], ["H", "8j", 0.2559, 0.5175, 0], ["H", "16k", 0.057, 0.4683, 0.1628], ["H", "16k", 0.0549, 0.033, 0.3374], ["H", "16k", 0.1155, 0.1847, 0.1288], ["O", "8j", 0.1265, 0.6217, 0], ["O", "8j", 0.125, 0.8951, 0], ["O", "8j", 0.1871, 0.4478, 0], ["O", "8j", 0.1893, 0.0635, 0], ["N", "4a", 0, 0, 0.25], ["N", "4b", 0.5, 0, 0.25]], "relaxed_in": "r²SCAN+rVV10", "starting_structure": "a measured one from the Crystallography Open Database"}, "ground_state": {"method": "r²SCAN+rVV10", "program": "dft", "energy_above_hull_meV_per_atom": 127, "magnetic_order": "none"}, "notes_on_the_results": {"notes": ["The conduction band comes within 0.02 eV of its bottom at the zone-boundary point k = (0, 1, 0) too.", "The remaining notes are on the crystal's structure and ground state.", "Its volume ends 7% smaller and its cell's c ends 8% shorter than in the measured structure from which it began. The calculation leaves out thermal and zero-point expansion."], "on_the_method": {"known_error": "We have no test on crystals of molecules or on bands as narrow as its electrons' and holes', whose masses depend strongly on the functional, and whose real carriers often hop as small polarons."}}, "run_times": {"this_property": ["r²SCAN+rVV10 single point with band energies, 6 runs (76 atoms, 16 k-points): from 10 s (bands at 1 k-point) to 3.4 min (bands at 320 k-points) on 16 vCPUs, summing to 7.5 min.", "BoltzTraP2, band interpolation and Boltzmann transport (76 atoms, 16 bands, 206 irreducible k-points): 6 s on 4 vCPUs (AMD EPYC).", "Together these used 2.0 vCPU-hours."]}}